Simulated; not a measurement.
{"formula": "Ba2PdIn3", "space_group": "Cm", "property": "relaxed structure and formation energy", "method": {"name": "r²SCAN", "program": "dft", "known_error": "On alloys and other crystals with few anions or none in our tests, it missed measured formation enthalpies by 0.05 eV per atom and volumes by 1.5% on average. Its competing phases and elements may have used any of our builds. Put on one zero, their energies agreed within 0.13 meV per atom in nine of ten, but about one magnetic run in fifty ended in another state."}, "notes": ["A learned potential took the relaxation's first steps, and DFT finished it. No distortion of lower symmetry was looked for, except any that an order of spins or orbitals brings, so the crystal may be unstable against one.", "The hull is built from a list of measured and predicted phases of these elements, in the same method. Most of those were relaxed by a learned potential and then loosely by DFT, which in a few left the potential's cell as it was.", "In our tests the cohesive energies of 22 transition metals missed by 0.4 eV per atom on average, and a compound carries its elements' errors in proportion.", "The states at the Fermi level are averaged over about 0.1 eV.", "A label such as Ba1 counts that element's sites, in the structure's order.", "The formation energy is relative to bcc Ba, fcc Pd (ferromagnetic in r²SCAN, unlike the real metal; the moments lower that metal by about 10 meV per Pd atom) and tetragonal In.", "Our list of phases has no other structure of this formula, so none was compared."], "values": {"formation_energy_eV_per_atom": -0.634, "energy_above_hull_meV_per_atom": 37, "cohesive_energy_eV_per_atom": 3.2, "band_gap_eV": 0.0, "states_at_fermi_level_per_eV_per_atom": 0.28, "unenhanced_sommerfeld_coefficient_mJ_per_K2_per_mol_of_atoms": 0.67, "density_g_per_cm3": 6.47, "volume_Å3_per_atom": 31.02, "magnetic_order": "none", "dimensions_of_bonding": 3, "is_polar": true, "nearest_neighbours_Å": {"Pd–In": 2.79, "Ba–In": 3.49, "Ba–Pd": 3.54}, "neighbours": {"Ba1": "9 In at 3.49 to 3.83 Å, 2 Pd at 3.70 Å and 3 Ba (1 at 4.06 and 2 at 4.26 Å) [1 more Pd at 4.24 Å]", "Ba2": "3 Pd at 3.54 Å, 8 In at 3.60 to 3.86 Å and 3 Ba (1 at 4.06 and 2 at 4.26 Å)", "Pd": "4 In (3 at 2.79 and 1 at 2.84 Å) and 5 Ba (3 at 3.54 and 2 at 3.70 Å)", "In1": "1 Pd at 2.79 Å, 2 In at 2.97 Å and 6 Ba at 3.62 to 3.86 Å [2 more In at 3.54 Å]", "In2": "1 Pd at 2.84 Å, 3 In (2 at 2.97 and 1 at 3.00 Å) and 5 Ba (2 at 3.49, 2 at 3.60 and 1 at 3.62 Å)", "In3": "2 Pd at 2.79 Å, 1 In at 3.00 Å and 6 Ba at 3.65 to 3.81 Å [2 more In at 3.54 Å]"}, "lowest_mixture_of_other_formulas": [{"formula": "BaIn2", "space_group": "Imma", "share_of_atoms": 0.5, "formation_energy_eV_per_atom": -0.655, "structure_is_from": "the Materials Project"}, {"formula": "BaPdIn", "space_group": "C2/m", "share_of_atoms": 0.5, "formation_energy_eV_per_atom": -0.687, "structure_is_from": "Alexandria"}], "energy_above_that_mixture_meV_per_atom": 37}, "structure": {"cell": {"a": 12.287, "b": 4.808, "c": 8.175, "beta": 129.59}, "sites": [["Ba", "2a", 0, 0, 0], ["Ba", "2a", 0.1315, 0, 0.599], ["Pd", "2a", 0.4159, 0, 0.5901], ["In", "2a", 0.3725, 0, 0.2104], ["In", "2a", 0.697, 0, 0.9805], ["In", "2a", 0.7702, 0, 0.4079]], "relaxed_in": "r²SCAN", "before_relaxation": {"source": "a calculated one from the Alexandria database", "space_group": "Cm", "cell": {"a": 11.959, "b": 4.972, "c": 8.291, "beta": 130.58}, "sites": [["Ba", "2a", 0, 0, 0], ["Ba", "2a", 0.1284, 0, 0.606], ["Pd", "2a", 0.4059, 0, 0.5789], ["In", "2a", 0.3827, 0, 0.2145], ["In", "2a", 0.6949, 0, 0.9858], ["In", "2a", 0.755, 0, 0.4058]]}}, "notes_on_the_results": {"notes": ["No moments survive from a start with parallel spins."]}, "run_times": {"relaxation_and_ground_state": ["The learned potential PET-MAD, first guess at the structure, which DFT may not use (6 atoms): 14 s on 4 vCPUs (AMD EPYC).", "r²SCAN single point, 4 runs (6 atoms): from 11 s (180 k-points, light settings) to 30 s (480 k-points) on 4 vCPUs (AMD EPYC), summing to 75 s.", "r²SCAN relaxation, 2 runs (6 atoms, 240 k-points): 21 s (8 steps) and 23 s (5 steps) on 16 vCPUs.", "r²SCAN single point with band energies (6 atoms, 240 k-points, bands at 347 k-points): 16 s on 16 vCPUs (AMD EPYC).", "Together these used 22 vCPU-minutes."]}}